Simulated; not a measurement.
{"formula": "NdYCrN4", "space_group": "P2_1/m", "property": "refractive index and optical absorption", "method": {"name": "r²SCAN by independent particles, moved to HSE06's gap, without excitons, local fields, phonons or spin–orbit coupling", "program": "our DFT code", "known_error": "We have no test with 4f electrons held in the core, and in our tests on 54 other crystals with direct gaps over 1.2 eV, it missed the refractive index measured below the gap by 3% on average."}, "notes": ["The 4f electrons of Nd are held in the core, so every transition from or to them is missing, and the real crystal can absorb light below these onsets.", "The onsets share the error of HSE06's gap. In our tests on eight compounds of Cr, Fe, Co or Ni without moments, HSE06's gap was always wider than the measured one, by 0.5 to 2.3 eV, about as much as it lay above plain r²SCAN's.", "Coordinates of k are in the reciprocal axes of the conventional cell.", "The remaining notes are on the crystal's structure and ground state.", "Nd is calculated as trivalent, with its 4f electrons held in the core, so their moment and levels are left out. Its PAW file is pslibrary's, regenerated with an added f projector that was set by agreement with VASP.", "The gap in r²SCAN is typically 20 to 30% too narrow, by our tests."], "structure": {"cell": {"a": 5.548, "b": 5.466, "c": 6.803, "beta": 108.27}, "sites": [["Nd", "2e", 0.2207, 0.25, 0.4332], ["Y", "2e", 0.294, 0.25, 0.9613], ["Cr", "2e", 0.7395, 0.25, 0.8073], ["N", "2e", 0.9127, 0.25, 0.0606], ["N", "2e", 0.9395, 0.25, 0.6558], ["N", "4f", 0.4679, 0.5057, 0.2471]], "relaxed_in": "r²SCAN", "starting_structure": "a calculated one from the Alexandria database"}, "values": {"refractive_index_at_long_wavelengths": 2.72, "electronic_permittivity": 7.38, "refractive_index_at_589_nm": 2.95, "refractive_index_at_589_nm_by_polarisation": {"along b": 2.85, "at 30° from a": 2.96, "at 12° from c": 3.04}, "birefringence_at_long_wavelengths": 0.139, "birefringence_at_589_nm": 0.191, "abbe_number": null, "onset_of_direct_absorption_at_1_per_μm_eV": 2.74, "onset_above_band_gap_eV": 0.45, "onset_of_direct_absorption_at_10_per_μm_eV": 2.94, "direct_absorption_at_589_nm_per_μm": 0, "efficiency_of_an_ideal_solar_cell_0.5_μm_thick_by_direct_absorption_percent": 8.4}, "ground_state": {"method": "r²SCAN", "program": "our DFT code", "energy_above_hull_meV_per_atom": 40, "magnetic_order_without_4f_moments": "none"}, "notes_on_the_results": {"notes": ["Every transition is moved up by 0.70 eV, which makes the least direct gap 2.32 eV, as in HSE06. The band gap in HSE06 is 2.29 eV, and without phonons nothing is absorbed between the two.", "The transition across r²SCAN's least direct gap, at a point near k = (0.3, 0, 0.01), is weak: its Kane energy 2|p|²/m is 0.01 eV, as a mean over polarisations. The first transition at that point whose mean Kane energy is 1 eV or more lies 1.61 eV higher.", "Direct absorption that is under 1 per μm, but can still matter in a thick piece, begins at the least direct gap of 2.32 eV.", "Some polarisation reaches 1 per μm at 2.69 eV, and at 2.92 eV all of them do, a spread of 0.23 eV. The first polarisation lies at 21° from c and the last at 29° from a, 80° apart.", "Up to 9 eV, the mean ε₂, smoothed by 0.1 eV, has peaks of 7.6 at 3.9 eV and 9.2 at 7.0 eV.", "The mean index rises by 0.2575 from 656 to 486 nm, for an Abbe number of 7.6, which doesn't count, since the crystal absorbs at or near those wavelengths.", "Sunlight (AM1.5G) offers 9.1 mA/cm² above the band gap of 2.29 eV, of which a film 500 nm thick on a mirror, with no reflection at its front, absorbs 4.6. With only the radiative loss of a perfect absorber with that gap, a film's efficiency would be 8.4%."]}, "run_times": {"this_property": ["Our DFT code, HSE06 single point with band energies (14 atoms, 64 k-points, bands at 3 k-points): 95 s on 16 vCPUs (AMD EPYC).", "Our DFT code, r²SCAN single point with independent-particle optics (14 atoms, 90 k-points, 129 bands, k·p interpolation between the k-points): 48 s on 4 vCPUs (AMD EPYC).", "Our DFT code, r²SCAN single point with independent-particle optics (14 atoms, 90 k-points, 1 k-point for the optics, 51 empty bands): 19 s on 4 vCPUs (AMD EPYC).", "Together these used 30 vCPU-minutes."]}}